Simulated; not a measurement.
{"formula": "Y2Se3", "space_group": "Fddd", "property": "spin–orbit splittings at the band edges", "method": {"name": "r²SCAN with spin–orbit coupling", "program": "dft", "known_error": "In our tests on 11 semiconductors with no atom heavier than tellurium, r²SCAN's split-off energies were typically 5% under the measured ones (in Carrier and Wei, arXiv:cond-mat/0403409), while its gaps are usually too narrow, and its spin splittings have had only one test against measurement (Sakano et al., arXiv:1205.3005)."}, "notes": ["The bands, and so the gap, were made self-consistent with spin–orbit coupling, with no atom moved.", "The crystal has an inversion, which with time reversal keeps every level twofold, so no band's spins are split.", "Coordinates of k are in the reciprocal axes of the conventional cell.", "The remaining notes are on the crystal's structure and ground state.", "The gap in r²SCAN+rVV10 is typically 20 to 30% too narrow, by our tests."], "values": {"r²SCAN_gap_without_the_coupling_eV": 1.67, "r²SCAN_gap_with_the_coupling_eV": 1.54, "valence_top_at": "Γ", "conduction_bottom_at": "zone-boundary point k = (0, 1, 0)", "valence_split_off_energy_eV": 0.42, "valence_spin_splitting_meV": 0, "valence_spin_splitting_coefficient_α_eV_Å": 0, "conduction_spin_splitting_meV": 0, "conduction_spin_splitting_coefficient_α_eV_Å": 0}, "structure": {"origin_choice": 2, "cell": {"a": 8.176, "b": 11.46, "c": 24.404}, "sites": [["Y", "16g", 0.125, 0.125, 0.0409], ["Y", "16g", 0.125, 0.125, 0.3779], ["Se", "16e", 0.368, 0.125, 0.125], ["Se", "32h", 0.1178, 0.3729, 0.2063]], "relaxed_in": "r²SCAN+rVV10", "starting_structure": "a calculated one from the Materials Project"}, "ground_state": {"method": "r²SCAN+rVV10", "program": "dft", "energy_above_hull_meV_per_atom": 0, "magnetic_order": "none"}, "notes_on_the_results": {"notes": ["Without the coupling, the valence edge at Γ has three levels within 24 meV. With it, the second pair of levels there lies 12 meV lower than the first, and the third 431 meV lower. That fits one threefold level which the crystal field has split, with a split-off energy of 424 meV, though the levels' orbitals weren't examined.", "Without the coupling, the conduction edge isn't a threefold level that lies clear of the other bands, so it gets no split-off energy."]}, "run_times": {"this_property": ["r²SCAN single point (20 atoms, 25 k-points): 19 s on 4 vCPUs (AMD EPYC).", "r²SCAN single point (20 atoms, 96 k-points): 13 s on 16 vCPUs (AMD EPYC).", "r²SCAN single point with band energies (20 atoms, 25 k-points, bands at 33 k-points): 14 s on 16 vCPUs (AMD EPYC).", "r²SCAN single point with band energies (20 atoms, 25 k-points, bands at 8 k-points): 22 s on 4 vCPUs (AMD EPYC).", "r²SCAN+SOC single point with band energies (20 atoms, 25 k-points, with a search for the band edges over many further k-points): 33 s on 16 vCPUs (AMD EPYC).", "Together these used 19 vCPU-minutes."]}}